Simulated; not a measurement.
{"material": "amorphous Hf₀.₇Sr₀.₃O₁.₇ on SiGe", "family": "amorphous insulators on silicon, germanium and other cubic channels", "design": {"channel": "SiGe", "host": "Hf", "guest": "Sr", "share": 0.3, "nitrogen": 0}, "what": "one periodic stack of amorphous Hf₀.₇Sr₀.₃O₁.₇ and SiGe(001), with two interfaces", "formula": "Hf30Sr13Ge44O89Si44", "method": "A stack is periodic, with two abrupt interfaces on SiGe(001), and has no native oxide, interlayer, hydrogen or fixed charge. The insulator has just enough extra anions to take the electrons of the faces' cut bonds. The channel is an unstrained, ordered cell of eight atoms, and not a random alloy. The insulator was melted and quenched between the faces by the learned potential PET-MAD, with every mass set to 25 u, under restraints that keep the channel whole, its back bonds free of anions, the anions apart and the film unpolarised. Then r²SCAN relaxed it for up to about eight steps at one k-point, with the channel's inner planes held, and lined up the two sides by the potentials at their atoms. The insulator's edges are medians over 6 cells of the glass alone, which PET-MAD quenched and r²SCAN relaxed. They are from PBE0 with 1/ε∞ of exact exchange, in one snapshot of PET-MAD's zero-point and 300 K vibrations. The channel's edges are HSE06's at r²SCAN's lattice, with the valence edge raised as spin–orbit coupling raises r²SCAN's. The code is our DFT code, but for the channel's lattice and spin–orbit shift and the glass's ε∞, which are VASP's.", "check_against_measurements": {"summary": "This method failed its check, against internal photoemission from one group on 12 channels and photoemission from seven groups on silicon. Between channels, a change in the insulator's conduction edge over the channel's valence edge was 0.68 eV off (root mean square), where 0.5 was allowed and predicting no change gives 0.70. A change of insulator was 0.69 eV off for electrons, against 0.64, and 0.87 for holes, against 0.92. Without silica, both were about twice as far off as predicting no change. Against internal photoemission, the conduction edges of insulators other than silica lay 0.5 eV too low on silicon, on average, and 0.5 eV too high on germanium. Barriers for holes were 0.7 eV too high on average, and Al₂O₃'s and HfO₂'s on silicon 0.9 to 2.3 eV too high. Nine of the alloy channels weren't compared, SiGe among them. The channel's gap, which the barrier for electrons subtracts, is unchecked, as are the density, the permittivity and the bonds.", "properties": {}}, "caveats": ["The potential feels no long-range field, and it sets where the ions near the interface end up, and so the interface's dipole. Melting eight pairs again in r²SCAN moved their mean barriers by up to 0.7 eV, and the standard errors leave that out.", "A stack has a gap if r²SCAN gives it over 0.3 eV at its one k-point. The others are averaged in, and the mean is unsound if they are the majority.", "By our own rule, a cell is partly crystallised if its cations' strongest Bragg peak is over half a perfect crystal's. Glassy ones have 0.15 to 0.4 of it, and some lie between.", "The hybrid's gaps of these glasses can miss those of real films by about 2 eV either way. Silica's is 9.9 eV against a measured 8.9 (Afanas'ev and Stesmans, 2000)."], "this_stack": {"electron_barrier_ev": 2.455, "hole_barrier_ev": 2.737, "r2scan_gap_at_one_k_point_ev": 1.074}, "mean_of_all_stacks": {"electron_barrier_ev": 2.19, "hole_barrier_ev": 2.999, "percent_with_a_gap": 90.0}, "partly_crystallised": false, "strongest_bragg_peak_of_the_cations": 0.388, "mean_atom_of_the_channel_faces": {"bonds_to_insulator_anions": 2.062, "bonds_to_insulator_cations": 0.0, "bonds_along_the_face": 0.0, "share_with_under_four_bonds": 0.0}, "largest_force_left_ev_angstrom": 0.127, "quench_ps": 13.8, "structure_from_learned_potential": {"lattice_angstrom": [[11.106, 0.0, 0.0], [0.0, 11.106, 0.0], [0.0, 0.0, 31.585]], "sites_fractional": [["Si", 0.0178, 0.9796, 0.447], ["Ge", 0.2083, 0.2075, 0.4514], ["Si", 0.9799, 0.4833, 0.4343], ["Ge", 0.2853, 0.7505, 0.4379], ["Si", 0.4818, 0.9732, 0.4452], ["Ge", 0.7699, 0.2743, 0.4428], ["Si", 0.5164, 0.4962, 0.4282], ["Ge", 0.7273, 0.6998, 0.4367], ["Si", 0.1186, 0.3609, 0.3997], ["Ge", 0.3749, 0.1173, 0.4019], ["Si", 0.1267, 0.8628, 0.3981], ["Ge", 0.3873, 0.6197, 0.3884], ["Si", 0.6298, 0.3596, 0.3909], ["Ge", 0.8838, 0.1111, 0.4038], ["Si", 0.619, 0.8681, 0.3996], ["Ge", 0.8743, 0.6124, 0.3887], ["Si", 0.9986, 0.2408, 0.3543], ["Ge", 0.2454, 0.9977, 0.354], ["Si", 0.0028, 0.7482, 0.3518], ["Ge", 0.2416, 0.4929, 0.3531], ["Si", 0.4951, 0.2406, 0.3526], ["Ge", 0.7469, 0.999, 0.3559], ["Si", 0.5077, 0.7531, 0.3498], ["Ge", 0.741, 0.4935, 0.3476], ["Si", 0.1223, 0.125, 0.3077], ["Ge", 0.3778, 0.375, 0.3077], ["Si", 0.1223, 0.625, 0.3077], ["Ge", 0.3778, 0.875, 0.3077], ["Si", 0.6223, 0.125, 0.3077], ["Ge", 0.8778, 0.375, 0.3077], ["Si", 0.6223, 0.625, 0.3077], ["Ge", 0.8778, 0.875, 0.3077], ["Si", 0.0027, 0.0, 0.2637], ["Ge", 0.2472, 0.25, 0.2637], ["Si", 0.0027, 0.5, 0.2637], ["Ge", 0.2472, 0.75, 0.2637], ["Si", 0.5027, 0.0, 0.2637], ["Ge", 0.7472, 0.25, 0.2637], ["Si", 0.5027, 0.5, 0.2637], ["Ge", 0.7472, 0.75, 0.2637], ["Si", 0.1223, 0.375, 0.2198], ["Ge", 0.3778, 0.125, 0.2198], ["Si", 0.1223, 0.875, 0.2198], ["Ge", 0.3778, 0.625, 0.2198], ["Si", 0.6223, 0.375, 0.2198], ["Ge", 0.8778, 0.125, 0.2198], ["Si", 0.6223, 0.875, 0.2198], ["Ge", 0.8778, 0.625, 0.2198], ["Si", 0.0027, 0.25, 0.1758], ["Ge", 0.2472, 0.0, 0.1758], ["Si", 0.0027, 0.75, 0.1758], ["Ge", 0.2472, 0.5, 0.1758], ["Si", 0.5027, 0.25, 0.1758], ["Ge", 0.7472, 0.0, 0.1758], ["Si", 0.5027, 0.75, 0.1758], ["Ge", 0.7472, 0.5, 0.1758], ["Si", 0.1223, 0.125, 0.1319], ["Ge", 0.3778, 0.375, 0.1319], ["Si", 0.1223, 0.625, 0.1319], ["Ge", 0.3778, 0.875, 0.1319], ["Si", 0.6223, 0.125, 0.1319], ["Ge", 0.8778, 0.375, 0.1319], ["Si", 0.6223, 0.625, 0.1319], ["Ge", 0.8778, 0.875, 0.1319], ["Si", 0.0025, 0.0055, 0.0892], ["Ge", 0.2501, 0.2465, 0.0866], ["Si", 0.0081, 0.499, 0.0891], ["Ge", 0.2515, 0.7493, 0.0864], ["Si", 0.5053, 0.0034, 0.085], ["Ge", 0.7467, 0.2463, 0.0873], ["Si", 0.5042, 0.5051, 0.0863], ["Ge", 0.7415, 0.7518, 0.088], ["Si", 0.1234, 0.373, 0.0441], ["Ge", 0.3901, 0.1431, 0.0383], ["Si", 0.1252, 0.885, 0.047], ["Ge", 0.3961, 0.6428, 0.0395], ["Si", 0.6256, 0.3768, 0.044], ["Ge", 0.8808, 0.1247, 0.0437], ["Si", 0.6121, 0.865, 0.0411], ["Ge", 0.8877, 0.6313, 0.0492], ["Si", 0.9799, 0.2723, 0.0012], ["Ge", 0.2575, 0.0008, 0.0], ["Si", 0.9905, 0.7733, 0.0068], ["Ge", 0.2761, 0.486, 0.0054], ["Si", 0.4985, 0.2901, 0.9919], ["Ge", 0.7728, 0.969, 0.0031], ["Si", 0.4661, 0.778, 0.9781], ["Ge", 0.778, 0.4885, 0.0069], ["O", 0.2889, 0.6623, 0.4842], ["O", 0.8479, 0.0212, 0.8076], ["Sr", 0.4832, 0.254, 0.5064], ["Hf", 0.2906, 0.951, 0.6194], ["O", 0.7546, 0.2759, 0.7111], ["O", 0.8238, 0.0287, 0.5588], ["O", 0.3561, 0.6038, 0.5725], ["O", 0.9424, 0.3506, 0.6511], ["Sr", 0.3328, 0.0427, 0.791], ["O", 0.7625, 0.2073, 0.6153], ["O", 0.4683, 0.9943, 0.9082], ["O", 0.4274, 0.8749, 0.7421], ["Hf", 0.3296, 0.5795, 0.7959], ["O", 0.0717, 0.7005, 0.9735], ["Sr", 0.8128, 0.9873, 0.7162], ["O", 0.1059, 0.0858, 0.4655], ["O", 0.7448, 0.525, 0.683], ["O", 0.4069, 0.4041, 0.9796], ["O", 0.9293, 0.5803, 0.5484], ["O", 0.3942, 0.9166, 0.5704], ["O", 0.1959, 0.2163, 0.7986], ["O", 0.1892, 0.4605, 0.8067], ["O", 0.6558, 0.8426, 0.5883], ["O", 0.5615, 0.3358, 0.6421], ["O", 0.7381, 0.0282, 0.9522], ["Hf", 0.4843, 0.9972, 0.6959], ["O", 0.3799, 0.7184, 0.9377], ["Hf", 0.0191, 0.125, 0.8001], ["O", 0.399, 0.3478, 0.8934], ["O", 0.9507, 0.0416, 0.6487], ["O", 0.1964, 0.9637, 0.6799], ["Hf", 0.6085, 0.5309, 0.8312], ["O", 0.5572, 0.5752, 0.893], ["O", 0.7842, 0.8058, 0.8962], ["O", 0.7877, 0.4612, 0.5987], ["O", 0.4961, 0.6715, 0.8067], ["O", 0.3578, 0.4498, 0.6539], ["O", 0.1344, 0.3352, 0.8837], ["Hf", 0.1932, 0.2642, 0.567], ["Hf", 0.1209, 0.6324, 0.9187], ["O", 0.4298, 0.1725, 0.7146], ["Hf", 0.6671, 0.0875, 0.8142], ["O", 0.3735, 0.8947, 0.9822], ["O", 0.3778, 0.875, 0.4553], ["Hf", 0.1518, 0.8209, 0.8274], ["O", 0.7503, 0.4512, 0.87], ["O", 0.8771, 0.3996, 0.4577], ["O", 0.8885, 0.8616, 0.9875], ["Sr", 0.7145, 0.9032, 0.5137], ["O", 0.2687, 0.5782, 0.8739], ["Hf", 0.7796, 0.6405, 0.7296], ["O", 0.8727, 0.3647, 0.9846], ["O", 0.6136, 0.5859, 0.4538], ["Hf", 0.4754, 0.465, 0.6069], ["O", 0.6421, 0.0043, 0.6737], ["Hf", 0.3754, 0.2619, 0.659], ["O", 0.6935, 0.2772, 0.4908], ["O", 0.0414, 0.5823, 0.4653], ["Sr", 0.776, 0.6773, 0.6246], ["Hf", 0.4287, 0.5855, 0.5135], ["O", 0.4357, 0.443, 0.4669], ["O", 0.3179, 0.8863, 0.8485], ["Hf", 0.9731, 0.446, 0.5991], ["O", 0.6059, 0.0064, 0.7612], ["Hf", 0.267, 0.3312, 0.8427], ["Sr", 0.0801, 0.7682, 0.6836], ["Hf", 0.1289, 0.1664, 0.9067], ["O", 0.546, 0.0343, 0.4851], ["Hf", 0.8096, 0.3603, 0.7608], ["O", 0.959, 0.2995, 0.7904], ["O", 0.4402, 0.4392, 0.8207], ["Sr", 0.6132, 0.058, 0.6027], ["Hf", 0.1748, 0.6394, 0.5868], ["O", 0.2133, 0.7147, 0.7834], ["Hf", 0.8219, 0.8284, 0.8302], ["O", 0.7431, 0.6584, 0.8367], ["O", 0.2319, 0.5191, 0.9521], ["O", 0.984, 0.7529, 0.8297], ["O", 0.2125, 0.0171, 0.9437], ["O", 0.0172, 0.1134, 0.7334], ["Hf", 0.4737, 0.1725, 0.8896], ["O", 0.0129, 0.1154, 0.8661], ["O", 0.1539, 0.796, 0.8957], ["Sr", 0.782, 0.2553, 0.9179], ["O", 0.7936, 0.7047, 0.489], ["O", 0.5485, 0.6229, 0.6235], ["Hf", 0.9795, 0.7009, 0.5061], ["O", 0.4887, 0.1671, 0.8258], ["O", 0.5853, 0.81, 0.9503], ["O", 0.6397, 0.9036, 0.8387], ["O", 0.7652, 0.8024, 0.7709], ["O", 0.5563, 0.2384, 0.9485], ["O", 0.0372, 0.6014, 0.628], ["Sr", 0.4249, 0.6606, 0.6895], ["Hf", 0.5723, 0.8154, 0.7749], ["Sr", 0.9802, 0.5082, 0.8286], ["O", 0.1092, 0.7476, 0.5448], ["O", 0.2465, 0.246, 0.506], ["O", 0.7308, 0.5543, 0.9596], ["O", 0.2247, 0.772, 0.6257], ["Hf", 0.4967, 0.7751, 0.5879], ["O", 0.8676, 0.7549, 0.6925], ["Hf", 0.7722, 0.6115, 0.9023], ["O", 0.9593, 0.8847, 0.4799], ["Sr", 0.7414, 0.4806, 0.5214], ["O", 0.3604, 0.289, 0.5908], ["O", 0.6061, 0.7068, 0.7263], ["Sr", 0.5164, 0.3256, 0.7584], ["Hf", 0.3159, 0.8854, 0.9106], ["O", 0.956, 0.5849, 0.9018], ["O", 0.2915, 0.15, 0.8768], ["O", 0.3469, 0.5115, 0.7409], ["O", 0.5358, 0.7162, 0.5275], ["Hf", 0.9081, 0.1326, 0.5954], ["O", 0.9083, 0.5224, 0.7544], ["O", 0.7082, 0.2528, 0.7976], ["Hf", 0.0968, 0.1065, 0.6773], ["O", 0.5256, 0.4489, 0.5448], ["O", 0.6576, 0.1126, 0.8801], ["O", 0.1719, 0.1054, 0.6032], ["Hf", 0.7522, 0.3577, 0.6531], ["O", 0.0301, 0.2102, 0.9585], ["Sr", 0.1333, 0.3766, 0.7382], ["Hf", 0.6499, 0.9306, 0.9078], ["O", 0.1206, 0.9708, 0.7981], ["O", 0.0035, 0.2725, 0.5686], ["O", 0.2041, 0.253, 0.6787], ["O", 0.6749, 0.4836, 0.7733], ["O", 0.4371, 0.8601, 0.6508], ["O", 0.4076, 0.0853, 0.6405], ["Hf", 0.3962, 0.5214, 0.9124], ["O", 0.1551, 0.4456, 0.5769]]}, "structure_after_r2scan": {"lattice_angstrom": [[11.106, 0.0, 0.0], [0.0, 11.106, 0.0], [0.0, 0.0, 31.585]], "sites_fractional": [["Si", 0.0204, 0.983, 0.4456], ["Ge", 0.205, 0.2151, 0.4494], ["Si", 0.9725, 0.4835, 0.4352], ["Ge", 0.2803, 0.7542, 0.4353], ["Si", 0.4781, 0.9691, 0.4451], ["Ge", 0.7619, 0.2773, 0.4411], ["Si", 0.521, 0.4988, 0.425], ["Ge", 0.7298, 0.7066, 0.4343], ["Si", 0.1143, 0.3634, 0.3999], ["Ge", 0.3738, 0.1198, 0.4026], ["Si", 0.1253, 0.8648, 0.3966], ["Ge", 0.3865, 0.6232, 0.3879], ["Si", 0.6292, 0.3597, 0.3879], ["Ge", 0.8802, 0.113, 0.4042], ["Si", 0.6163, 0.8683, 0.3987], ["Ge", 0.8774, 0.6167, 0.3884], ["Si", 0.9968, 0.2414, 0.3541], ["Ge", 0.2463, 0.999, 0.3535], ["Si", 0.0036, 0.7496, 0.3505], ["Ge", 0.2413, 0.4927, 0.3531], ["Si", 0.4935, 0.2393, 0.3516], ["Ge", 0.7457, 0.9988, 0.3553], ["Si", 0.5068, 0.7533, 0.3487], ["Ge", 0.7436, 0.4961, 0.3472], ["Si", 0.1223, 0.125, 0.3077], ["Ge", 0.3778, 0.375, 0.3077], ["Si", 0.1223, 0.625, 0.3077], ["Ge", 0.3778, 0.875, 0.3077], ["Si", 0.6223, 0.125, 0.3077], ["Ge", 0.8778, 0.375, 0.3077], ["Si", 0.6223, 0.625, 0.3077], ["Ge", 0.8778, 0.875, 0.3077], ["Si", 0.0027, 0.0, 0.2637], ["Ge", 0.2472, 0.25, 0.2637], ["Si", 0.0027, 0.5, 0.2637], ["Ge", 0.2472, 0.75, 0.2637], ["Si", 0.5027, 0.0, 0.2637], ["Ge", 0.7472, 0.25, 0.2637], ["Si", 0.5027, 0.5, 0.2637], ["Ge", 0.7472, 0.75, 0.2637], ["Si", 0.1223, 0.375, 0.2198], ["Ge", 0.3778, 0.125, 0.2198], ["Si", 0.1223, 0.875, 0.2198], ["Ge", 0.3778, 0.625, 0.2198], ["Si", 0.6223, 0.375, 0.2198], ["Ge", 0.8778, 0.125, 0.2198], ["Si", 0.6223, 0.875, 0.2198], ["Ge", 0.8778, 0.625, 0.2198], ["Si", 0.0027, 0.25, 0.1758], ["Ge", 0.2472, 0.0, 0.1758], ["Si", 0.0027, 0.75, 0.1758], ["Ge", 0.2472, 0.5, 0.1758], ["Si", 0.5027, 0.25, 0.1758], ["Ge", 0.7472, 0.0, 0.1758], ["Si", 0.5027, 0.75, 0.1758], ["Ge", 0.7472, 0.5, 0.1758], ["Si", 0.1223, 0.125, 0.1319], ["Ge", 0.3778, 0.375, 0.1319], ["Si", 0.1223, 0.625, 0.1319], ["Ge", 0.3778, 0.875, 0.1319], ["Si", 0.6223, 0.125, 0.1319], ["Ge", 0.8778, 0.375, 0.1319], ["Si", 0.6223, 0.625, 0.1319], ["Ge", 0.8778, 0.875, 0.1319], ["Si", 0.0013, 0.0055, 0.0897], ["Ge", 0.2479, 0.2482, 0.0875], ["Si", 0.0046, 0.5018, 0.0896], ["Ge", 0.2507, 0.7506, 0.0868], ["Si", 0.5029, 0.0046, 0.085], ["Ge", 0.7448, 0.248, 0.0885], ["Si", 0.5019, 0.5067, 0.0868], ["Ge", 0.7392, 0.7531, 0.088], ["Si", 0.1181, 0.3725, 0.0454], ["Ge", 0.3845, 0.144, 0.0383], ["Si", 0.1218, 0.8838, 0.047], ["Ge", 0.3918, 0.642, 0.0392], ["Si", 0.6233, 0.3775, 0.0449], ["Ge", 0.8767, 0.1246, 0.0451], ["Si", 0.6093, 0.8675, 0.0405], ["Ge", 0.8839, 0.6324, 0.0487], ["Si", 0.9751, 0.2715, 0.0034], ["Ge", 0.2528, 0.0004, 0.0008], ["Si", 0.9851, 0.7759, 0.0066], ["Ge", 0.2684, 0.4868, 0.008], ["Si", 0.4931, 0.2928, 0.9938], ["Ge", 0.7694, 0.9726, 0.0035], ["Si", 0.4673, 0.7827, 0.981], ["Ge", 0.7742, 0.4879, 0.0073], ["O", 0.2607, 0.6608, 0.48], ["O", 0.8385, 0.0301, 0.8094], ["Sr", 0.4715, 0.2433, 0.5049], ["Hf", 0.2943, 0.9153, 0.6357], ["O", 0.7331, 0.2935, 0.7093], ["O", 0.8178, 0.0403, 0.5638], ["O", 0.3307, 0.596, 0.5685], ["O", 0.9075, 0.3448, 0.6422], ["Sr", 0.3145, 0.0609, 0.7991], ["O", 0.7207, 0.2233, 0.6099], ["O", 0.4594, 0.9996, 0.909], ["O", 0.4155, 0.9086, 0.7561], ["Hf", 0.3183, 0.586, 0.7977], ["O", 0.0628, 0.7016, 0.9726], ["Sr", 0.8016, 0.9892, 0.7169], ["O", 0.1096, 0.0889, 0.4633], ["O", 0.7117, 0.5392, 0.681], ["O", 0.4014, 0.4068, 0.9815], ["O", 0.8974, 0.5935, 0.5476], ["O", 0.3774, 0.883, 0.5809], ["O", 0.1787, 0.2339, 0.8035], ["O", 0.1737, 0.4747, 0.8097], ["O", 0.6437, 0.832, 0.5756], ["O", 0.5293, 0.3453, 0.644], ["O", 0.7321, 0.0337, 0.9532], ["Hf", 0.4828, 0.0147, 0.7054], ["O", 0.3789, 0.7196, 0.9401], ["Hf", 0.0033, 0.1355, 0.8013], ["O", 0.3961, 0.3549, 0.8951], ["O", 0.9056, 0.0754, 0.6532], ["O", 0.1436, 0.9527, 0.672], ["Hf", 0.5973, 0.5379, 0.8328], ["O", 0.552, 0.5803, 0.8952], ["O", 0.7756, 0.8154, 0.8959], ["O", 0.7548, 0.4764, 0.5973], ["O", 0.4825, 0.6795, 0.811], ["O", 0.3228, 0.4541, 0.6511], ["O", 0.1247, 0.3437, 0.8909], ["Hf", 0.1576, 0.2792, 0.5646], ["Hf", 0.111, 0.6268, 0.9193], ["O", 0.4188, 0.1873, 0.7156], ["Hf", 0.6574, 0.1004, 0.8148], ["O", 0.3707, 0.8975, 0.9835], ["O", 0.3708, 0.875, 0.4565], ["Hf", 0.1419, 0.8292, 0.8294], ["O", 0.7416, 0.4594, 0.8695], ["O", 0.8656, 0.4014, 0.4564], ["O", 0.8831, 0.8641, 0.9873], ["Sr", 0.739, 0.9336, 0.5087], ["O", 0.2661, 0.568, 0.8769], ["Hf", 0.7522, 0.649, 0.7287], ["O", 0.8697, 0.3642, 0.9857], ["O", 0.6295, 0.5801, 0.4468], ["Hf", 0.4415, 0.4601, 0.604], ["O", 0.6284, 0.0025, 0.6737], ["Hf", 0.3507, 0.26, 0.6587], ["O", 0.6791, 0.2779, 0.4878], ["O", 0.028, 0.5771, 0.4694], ["Sr", 0.7635, 0.6893, 0.623], ["Hf", 0.3852, 0.5608, 0.5087], ["O", 0.4361, 0.4391, 0.4617], ["O", 0.3054, 0.8962, 0.8514], ["Hf", 0.9398, 0.4578, 0.5941], ["O", 0.6083, 0.0223, 0.7597], ["Hf", 0.2526, 0.3498, 0.8485], ["Sr", 0.0583, 0.7443, 0.6917], ["Hf", 0.1189, 0.1704, 0.9084], ["O", 0.541, 0.0264, 0.4862], ["Hf", 0.7953, 0.3715, 0.7591], ["O", 0.9443, 0.3111, 0.789], ["O", 0.4305, 0.4464, 0.8213], ["Sr", 0.6057, 0.0426, 0.6029], ["Hf", 0.1606, 0.6336, 0.5945], ["O", 0.2037, 0.7237, 0.7853], ["Hf", 0.8111, 0.8385, 0.8303], ["O", 0.7313, 0.6672, 0.8377], ["O", 0.2246, 0.5227, 0.9552], ["O", 0.9728, 0.763, 0.8289], ["O", 0.2063, 0.0159, 0.9446], ["O", 0.0067, 0.1189, 0.7353], ["Hf", 0.4659, 0.179, 0.891], ["O", 0.9965, 0.133, 0.8682], ["O", 0.1514, 0.788, 0.896], ["Sr", 0.7777, 0.2676, 0.9172], ["O", 0.7902, 0.7225, 0.4865], ["O", 0.5236, 0.6233, 0.6166], ["Hf", 0.9737, 0.7047, 0.5078], ["O", 0.4834, 0.1731, 0.8274], ["O", 0.5814, 0.8139, 0.9499], ["O", 0.6283, 0.9145, 0.8388], ["O", 0.7512, 0.8083, 0.7719], ["O", 0.549, 0.2418, 0.9501], ["O", 0.007, 0.604, 0.629], ["Sr", 0.4144, 0.6468, 0.6873], ["Hf", 0.5562, 0.8249, 0.7801], ["Sr", 0.9582, 0.5276, 0.8258], ["O", 0.0956, 0.7405, 0.5519], ["O", 0.2318, 0.2626, 0.5037], ["O", 0.7269, 0.549, 0.9592], ["O", 0.2288, 0.7356, 0.6406], ["Hf", 0.491, 0.7505, 0.5724], ["O", 0.8451, 0.7623, 0.6922], ["Hf", 0.7602, 0.6206, 0.903], ["O", 0.9656, 0.892, 0.481], ["Sr", 0.711, 0.4899, 0.5188], ["O", 0.3257, 0.2872, 0.5913], ["O", 0.5801, 0.7195, 0.73], ["Sr", 0.5026, 0.3407, 0.7577], ["Hf", 0.3109, 0.8833, 0.9132], ["O", 0.9442, 0.5904, 0.9011], ["O", 0.2819, 0.1622, 0.8781], ["O", 0.3352, 0.514, 0.7429], ["O", 0.509, 0.6795, 0.515], ["Hf", 0.8877, 0.1654, 0.5973], ["O", 0.8908, 0.5356, 0.751], ["O", 0.6963, 0.2647, 0.7968], ["Hf", 0.0677, 0.1121, 0.6743], ["O", 0.4918, 0.4326, 0.5429], ["O", 0.651, 0.122, 0.8812], ["O", 0.0953, 0.1556, 0.606], ["Hf", 0.7195, 0.3667, 0.6499], ["O", 0.0266, 0.2064, 0.9616], ["Sr", 0.128, 0.3737, 0.7426], ["Hf", 0.6419, 0.9395, 0.9089], ["O", 0.1066, 0.983, 0.8031], ["O", 0.9652, 0.3015, 0.5582], ["O", 0.1872, 0.2494, 0.6833], ["O", 0.6625, 0.4969, 0.7735], ["O", 0.4142, 0.8637, 0.6743], ["O", 0.3809, 0.0799, 0.6442], ["Hf", 0.3933, 0.5258, 0.9177], ["O", 0.1297, 0.4539, 0.578]]}, "definitions": "The barrier for holes is the channel's valence edge less the insulator's, and that for electrons is the insulator's conduction edge less the channel's. By our own rule, the glass's valence edge passes over one filled level for every 20 anions, which in oxides usually puts it 0.2 to 0.7 eV under the highest, and with nitrogen can put it further. Its conduction edge passes over up to as many empty levels that are spread over fewer than ten atoms.", "run_times": ["r²SCAN and HSE06 on the channel's crystal in our DFT code (8 atoms): 40 s on 16 vCPUs (AMD EPYC).", "melt, quench and vibrations of the glass with PET-MAD, 6 runs (100 atoms): 2,120 to 2,501 s each on 4 vCPUs (AMD EPYC).", "r²SCAN relaxation of the glass in our DFT code, 6 runs (100 atoms): 233 to 700 s each on 16 vCPUs (AMD EPYC, Intel Xeon).", "levels of the glass in our DFT code, once with HSE06 and twice with dielectric-dependent PBE0, 6 runs (100 atoms): 541 to 2,048 s each on 16 vCPUs (AMD EPYC, Intel Xeon).", "melt and quench of the insulator on the channel with PET-MAD, 10 runs (220 atoms): 508 to 1,295 s each on 16 vCPUs (AMD EPYC, Intel Xeon).", "r²SCAN relaxation of the stack in our DFT code, 10 runs (220 atoms): 274 to 540 s each on 16 vCPUs (AMD EPYC, Intel Xeon)."]}